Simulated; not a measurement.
{"formula": "Bi2Nb3S6", "space_group": "P6_3/mcm", "property": "optical response and colour of a metal", "method": {"name": "r²SCAN", "program": "dft", "known_error": "In our tests on 21 metals, its reflectance near 633 nm missed the measured one by 4 percentage points in the median, but by 19 to 28 in copper, TiN and AuAl₂, and in an earlier test by 38 in VN."}, "notes": ["The spectrum is that of independent particles, without local fields or spin–orbit coupling. The free electrons' damping isn't calculated, but taken as 0.1 eV. The transitions between bands are smeared by 0.1 eV, and their lifetimes, which would smooth peaks and dips, are left out.", "A reflectance is a flat surface's at normal incidence, and the colour is that of its mirror reflection in daylight. They and ε are means over polarisations. The film is free-standing and has that mean ε, and the sunlight is AM1.5G. The sphere is far smaller than the wavelength, and a value for a range is a mean over photon energy. The dip is the lowest clear local minimum from 390 to 750 nm, and its place is only rough.", "The lowest plasmon is taken as the first energy at which ε₁ rises through zero with an ε₂ under 2, or under 5 if that zero is sharp. The strongest peak of energy loss can lie far higher."], "structure": {"cell": {"a": 5.777, "c": 17.4}, "sites": [["Bi", "4d", "1/3", "2/3", 0], ["Nb", "6g", 0.3262, 0, 0.25], ["S", "4e", 0, 0, 0.1585], ["S", "8h", "1/3", "2/3", 0.1619]], "relaxed_in": "r²SCAN", "starting_structure": "a calculated one from the Materials Project"}, "values": {"unscreened_plasma_energy_of_free_electrons_eV": 2.47, "least_unscreened_plasma_energy_over_polarisations_eV": 2.25, "polarisation_of_plasmon_and_onset": "across c", "lowest_plasmon_eV": 4.08, "interband_onset_eV": null, "width_of_clear_window_above_plasmon_eV": 0.0, "reflectance_percent": {"450 nm": 39, "550 nm": 34, "633 nm": 38, "650 nm": 38}, "permittivity_at_633_nm": {"ε1": 9.0, "ε2": 11}, "dip_in_reflectance": {"wavelength_nm": 540, "reflectance_percent": 34}, "interband_ε2": {"0.5 eV": 2.4, "0.75 eV": 5.5, "1 eV": 4.7, "1.25 eV": 8.2, "1.5 eV": 10, "2 eV": 11, "3 eV": 11, "5 eV": 11}, "colour_CIELAB": {"L*": 66, "a*": 4, "b*": -4, "C*": 6}, "sunlight_absorbed_by_an_opaque_piece_percent": 62, "daylight_through_a_10_nm_film_percent": 40, "width_of_hyperbolic_range_eV": 0.0, "absorption_of_a_small_sphere_in_water_um2_per_um3": {"400 to 700 nm": 10, "700 to 1350 nm": 3.8}, "mean_interband_ε2_from_800_to_2500_nm": 6.4}, "ground_state": {"method": "r²SCAN", "program": "dft", "energy_above_hull_meV_per_atom": 0, "magnetic_order": "none"}, "notes_on_the_results": {"notes": ["The free electrons' plasma energy is 2.47 eV (2.6 across c and 2.3 along c). The plasmon is given for light polarised across c, where the crystal conducts best. That polarisation's ε₁ first rises through zero at 0.54 eV, but with an ε₂ of 8.1 that is too damped to count as a plasmon. The lowest zero that is sharp, or has little loss, is the plasmon at 4.08 eV. By axis, the lowest plasmons are: 4.08 eV (a zero at 0.54 eV is too damped) across c and 0.73 eV along c.", "Up to 8 eV, the mean ε₂ of the transitions between bands has local peaks of 12 at 1.7 eV, 13 at 3.3 eV and 13 at 4.8 eV. For light polarised across c, the ε₂ of the transitions between bands is already over 1 at 0.3 eV, the lowest energy that is looked at, so no onset is given. It is over 1 at the plasmon, so no clear window, in which it would stay under 1, opens there.", "At 633 nm, depending on the polarisation, it reflects 40% across c and 34% along c, a contrast of 6 points.", "Between 0.5 and 5 eV, a small sphere of it in water absorbs with its most prominent peak at 4.00 eV, where its cross-section for each volume is 48 μm² per μm³ and ε is −1.0 + 5.7i for the polarisation that absorbs most. The sphere's plasmon needs ε₁ near −3.5 and a small ε₂.", "From 3.42 eV to 4.08 eV, ε₁ is negative for one polarisation and positive for another, and that is the widest of several such stretches. But to count as hyperbolic it has to be larger in size than ε₂ in both, and no such range is 0.05 eV wide. Within that stretch it comes nearest at 3.84 eV, where ε is −2.3 + 8.1i across c and 9.3 + 11i along c."]}, "run_times": {"this_property": ["r²SCAN single point with independent-particle optics (22 atoms, 192 k-points, 171 empty bands): 97 min on 16 vCPUs (Intel Xeon)."]}}